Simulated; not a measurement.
{"formula": "C32H20Cl4F6N4NiS2", "space_group": "P-1", "property": "relaxed structure and formation energy", "method": {"name": "r²SCAN+rVV10", "program": "dft", "known_error": "On molecular and organic crystals with hydrogen in our tests, none with a Hubbard U, it put 14 formation energies 0.1 eV per atom below their measured enthalpies, and made volumes 5% too small, on average. Its competing phases and elements may have used any of our builds. Put on one zero, their energies agreed within 0.13 meV per atom in nine of ten, but about one magnetic run in fifty ended in another state."}, "notes": ["The hull is built from a list of measured and predicted phases of these elements, in the same method. Most of those were relaxed by a learned potential and then loosely by DFT, which in a few left the potential's cell as it was.", "In our tests the cohesive energies of 22 transition metals missed by 0.4 eV per atom on average, and a compound carries its elements' errors in proportion.", "The formation energy leaves out zero-point energy, which matters with so much hydrogen.", "The cohesive energy is relative to free atoms, and not to free molecules.", "An organic compound can lie far above the hull and still keep, since its bonds change only over high barriers.", "The groups are judged by their atoms' distances, and leave out bonds to metals.", "A label such as N1 counts that element's sites, in the structure's order.", "Our list of phases has no other structure of this formula, so none was compared.", "In a crystal of molecules, the gap in r²SCAN+rVV10 was typically 35 to 45% narrower than by G₀W₀ in our tests."], "structure": {"cell": {"a": 7.367, "b": 10.616, "c": 11.862, "alpha": 102.68, "beta": 102.99, "gamma": 107.93}, "sites": [["N", "2i", 0.0734, 0.7448, 0.0294], ["N", "2i", 0.351, 0.1643, 0.227], ["H", "2i", 0.0056, 0.8341, 0.2908], ["H", "2i", 0.1143, 0.6925, 0.4082], ["H", "2i", 0.1311, 0.0915, 0.3776], ["H", "2i", 0.1667, 0.6862, 0.8607], ["H", "2i", 0.2248, 0.5838, 0.1039], ["H", "2i", 0.266, 0.3828, 0.1676], ["H", "2i", 0.2881, 0.3389, 0.4946], ["H", "2i", 0.3708, 0.6676, 0.8056], ["H", "2i", 0.3671, 0.8074, 0.6169], ["H", "2i", 0.5049, 0.4215, 0.3647], ["Ni", "1a", 0, 0, 0], ["C", "2i", 0.0405, 0.8423, 0.0165], ["C", "2i", 0.1087, 0.8856, 0.3826], ["C", "2i", 0.1712, 0.8046, 0.4486], ["C", "2i", 0.1784, 0.03, 0.4311], ["C", "2i", 0.2148, 0.6196, 0.8008], ["C", "2i", 0.2138, 0.102, 0.139], ["C", "2i", 0.3097, 0.8668, 0.5651], ["C", "2i", 0.3138, 0.0944, 0.5483], ["C", "2i", 0.3321, 0.5995, 0.1898], ["C", "2i", 0.3557, 0.4881, 0.2268], ["C", "2i", 0.3757, 0.0099, 0.6116], ["C", "2i", 0.3923, 0.3551, 0.5821], ["C", "2i", 0.3999, 0.0863, 0.8571], ["C", "2i", 0.4119, 0.2418, 0.6167], ["C", "2i", 0.451, 0.7316, 0.2692], ["C", "2i", 0.4911, 0.5109, 0.3391], ["S", "2i", 0.4376, 0.8887, 0.2466], ["Cl", "2i", 0.0646, 0.5839, 0.648], ["Cl", "2i", 0.1813, 0.4668, 0.8444], ["F", "2i", 0.2225, 0.0891, 0.8064], ["F", "2i", 0.3755, 0.964, 0.8738], ["F", "2i", 0.4921, 0.1875, 0.9612]], "relaxed_in": "r²SCAN+rVV10", "before_relaxation": {"source": "a measured one from the Crystallography Open Database", "space_group": "P-1", "cell": {"a": 7.515, "b": 10.691, "c": 12.043, "alpha": 103.51, "beta": 103.72, "gamma": 106.57}, "sites": [["N", "2i", 0.067, 0.7443, 0.0341], ["N", "2i", 0.3512, 0.1646, 0.225], ["H", "2i", 0.0261, 0.8431, 0.3066], ["H", "2i", 0.1229, 0.7107, 0.4162], ["H", "2i", 0.1421, 0.0814, 0.3871], ["H", "2i", 0.172, 0.6849, 0.8533], ["H", "2i", 0.2419, 0.5891, 0.1166], ["H", "2i", 0.2799, 0.4021, 0.1761], ["H", "2i", 0.3121, 0.3408, 0.5086], ["H", "2i", 0.3466, 0.6674, 0.8093], ["H", "2i", 0.353, 0.8156, 0.6107], ["H", "2i", 0.4984, 0.4391, 0.3613], ["Ni", "1a", 0, 0, 0], ["C", "2i", 0.0369, 0.8403, 0.0193], ["C", "2i", 0.1147, 0.8863, 0.3846], ["C", "2i", 0.174, 0.8063, 0.4501], ["C", "2i", 0.1841, 0.0294, 0.4324], ["C", "2i", 0.2097, 0.6221, 0.7997], ["C", "2i", 0.2164, 0.1035, 0.1392], ["C", "2i", 0.3095, 0.8677, 0.5662], ["C", "2i", 0.3171, 0.0934, 0.5487], ["C", "2i", 0.3314, 0.6022, 0.1904], ["C", "2i", 0.354, 0.4919, 0.2269], ["C", "2i", 0.3759, 0.0096, 0.6118], ["C", "2i", 0.3993, 0.3536, 0.583], ["C", "2i", 0.4038, 0.0925, 0.8541], ["C", "2i", 0.416, 0.2408, 0.6167], ["C", "2i", 0.4496, 0.7328, 0.27], ["C", "2i", 0.4864, 0.5144, 0.3386], ["S", "2i", 0.4398, 0.8894, 0.2464], ["Cl", "2i", 0.0638, 0.5845, 0.648], ["Cl", "2i", 0.1819, 0.4716, 0.8405], ["F", "2i", 0.2374, 0.1066, 0.8082], ["F", "2i", 0.3672, 0.9697, 0.8649], ["F", "2i", 0.4996, 0.1866, 0.9593]]}}, "values": {"formation_energy_eV_per_atom": -0.142, "energy_above_hull_meV_per_atom": 405, "cohesive_energy_eV_per_atom": 4.99, "band_gap_eV": 2.06, "gap_is_direct": true, "least_direct_gap_eV": 2.06, "density_g_per_cm3": 1.7, "volume_Å3_per_atom": 11.84, "magnetic_order": "none", "covalent_groups_of_non_metals_per_formula_unit": {"CN": 4, "C13H8F3S": 2, "CH2Cl2": 2}, "dimensions_of_bonding": 0, "is_polar": false, "nearest_neighbours_Å": {"H–C": 1.08, "N–C": 1.17, "C–F": 1.32, "C–C": 1.38, "C–Cl": 1.77, "C–S": 1.77, "Ni–C": 1.83}, "neighbours": {"N1 and N2": "1 C at 1.17 Å", "H1, H2, H3, H4, H5, H6, H7, H8, H9 and H10": "1 C at 1.08 to 1.09 Å", "Ni": "4 C (2 at 1.83 and 2 at 1.84 Å) [NiC₄ square]", "C1 and C6": "1 N at 1.17 Å and 1 Ni at 1.83 to 1.84 Å (N–C–Ni 178 to 179°)", "C2, C3, C4, C7, C9, C10, C12 and C16": "1 H at 1.08 Å and 2 C at 1.38 to 1.39 Å (C–C–C 117 to 122°)", "C5": "2 H at 1.09 Å (113° apart) and 2 Cl at 1.77 and 1.79 Å (Cl–C–Cl 112°)", "C8 and C14": "3 C at 1.39 to 1.45 Å", "C11 and C15": "2 C at 1.38 to 1.41 Å (124° apart) and 1 S at 1.77 Å", "C13": "3 F at 1.32 Å and 1 S at 1.90 Å", "S": "3 C (2 at 1.77 and 1 at 1.90 Å)", "Cl1 and Cl2": "1 C at 1.77 to 1.79 Å", "F1, F2 and F3": "1 C at 1.32 Å"}, "lowest_mixture_of_other_formulas": [{"formula": "C", "share_of_atoms": 0.464}, {"formula": "NH4Cl", "space_group": "P-43m", "share_of_atoms": 0.174, "formation_energy_eV_per_atom": -0.706, "structure_is_from": "the Materials Project"}, {"formula": "NH4(HF)3F", "space_group": "R3c", "share_of_atoms": 0.174, "formation_energy_eV_per_atom": -1.365, "structure_is_from": "the Materials Project"}, {"formula": "NH4HF2", "space_group": "Pmna", "share_of_atoms": 0.116, "formation_energy_eV_per_atom": -1.183, "structure_is_from": "the Materials Project"}, {"formula": "NiCl2", "space_group": "R-3m", "share_of_atoms": 0.043, "formation_energy_eV_per_atom": -1.129, "structure_is_from": "the Materials Project"}, {"formula": "S", "share_of_atoms": 0.029}], "energy_above_that_mixture_meV_per_atom": 405}, "measured": ["Measured at 105 K: a = 7.515 Å, b = 10.691 Å, c = 12.043 Å, α = 103.51°, β = 103.72° and γ = 106.57° (Streit et al., CrystEngComm, 2024; COD 7248845). The relaxed volume is 4.1% smaller. In the measured cell, the relaxed fractional coordinates put every atom within 0.22 Å of its measured place."], "notes_on_the_results": {"notes": ["DFT reaches this structure both by itself and after a learned potential has taken the relaxation's first steps. No distortion of lower symmetry was looked for, except any that an order of spins or orbitals brings, so the crystal may be unstable against one.", "The strongest bonds, judged by their lengths, form separate C₁₃H₈SF₃, NiC₄N₄ and CH₂Cl₂ groups, and the shortest contact between those is N–H at 2.28 Å. Between atoms other than H it is F–F at 2.93 Å.", "The formation energy is relative to N₂ molecules, H₂ molecules, ferromagnetic fcc Ni, graphite, orthorhombic S₈, Cl₂ molecules and F₂ molecules.", "No moments survive from a start with parallel spins.", "The band gap is direct, at the zone-boundary point k = (0.5, 0, 0). The valence bands are as high at the zone-boundary point k = (0.5, −0.5, 0), to within 0.01 eV. Here k is in the reciprocal axes of the conventional cell."]}, "run_times": {"relaxation_and_ground_state": ["The learned potential PET-OMat, first guess at the structure, which DFT may not use (69 atoms): 46 s on 4 vCPUs (AMD EPYC).", "r²SCAN+rVV10 single point, 2 runs (69 atoms, 12 k-points, spin-polarised): 22 to 28 s each on 16 vCPUs (Intel Xeon).", "r²SCAN+rVV10 relaxation, 5 runs (69 atoms): from 21 s (18 k-points, 2 steps) to 68 s (12 k-points, 14 steps) on 16 vCPUs (Intel Xeon), summing to 3.5 min.", "r²SCAN+rVV10 single point with band energies, 2 runs (69 atoms, 18 k-points): 23 s (bands at 45 k-points) and 75 s (bands at 84 k-points) on 16 vCPUs.", "Together these used 99 vCPU-minutes."]}}